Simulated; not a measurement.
{"formula": "Li6O(PO4)Cl", "space_group": "F-43m", "property": "Seebeck coefficient against doping and temperature", "of": {"carriers": "electrons"}, "method": {"name": "Boltzmann equation at a constant relaxation time, on HSE06's bands with spin–orbit coupling, as our own script fitted them to its levels and r²SCAN's", "program": "The DFT code and BoltzTraP2 26.3.1", "known_error": "In our only tests with gaps over 1 eV in r²SCAN, on three oxides and TiCoSb, whose gaps reach 2.2 eV, it fell short of all 14 measured coefficients, typically by a third."}, "notes": ["BoltzTraP2 interpolated the bands from 32 k-points that symmetry leaves distinct, and misses further points near the edges by about 1 meV.", "Each mass is that of one parabolic band with as many electrons and the same conductivity or Seebeck coefficient.", "While one sign of carrier conducts, the coefficient depends on how the relaxation time changes with energy, and not on its length. The second set of values has scattering in proportion to the density of states, which in doped crystals missed measurements by more, nearly always falling short, and sometimes had the wrong sign.", "The highest power factor is sought among the dopings of 10¹⁷ to 10²¹ per cm³ that give the coefficient the carriers' own sign, and leave the Fermi level within 0.5 eV of the gap.", "Doping only moves the Fermi level in the static crystal's bands, which is crude at 10²¹ per cm³. Phonon drag and polarons are left out, and whether the crystal can be so doped or so heated isn't calculated.", "The remaining notes are on the crystal's structure and ground state.", "The gap in r²SCAN is typically 20 to 30% too narrow, by our tests."], "caution": "Some of these results are doubtful; see the notes after them.", "structure": {"cell": {"a": 8.207}, "sites": [["Li", "24f", 0.2334, 0, 0], ["P", "4c", 0.25, 0.25, 0.25], ["O", "4a", 0, 0, 0], ["O", "16e", 0.3586, 0.3586, 0.3586], ["Cl", "4d", 0.75, 0.75, 0.75]], "relaxed_in": "r²SCAN", "starting_structure": "a calculated one from the Materials Project"}, "values": {"net_doping_per_cm3": [1e+18, 1e+19, 1e+20, 1e+21], "seebeck_coefficient_microvolt_per_K": {"300 K": [-422, -230, -78, null], "600 K": [-513, -317, -138, null], "900 K": [-566, -369, -182, null]}, "seebeck_coefficient_with_scattering_by_density_of_states_microvolt_per_K": {"300 K": [-372, -186, -52, null], "600 K": [-464, -269, -100, null], "900 K": [-516, -319, -138, null]}, "conductivity_over_relaxation_time_1e18_per_ohm_m_s": {"300 K": [0.048, 0.48, 4.6, null], "600 K": [0.047, 0.47, 4.5, null], "900 K": [0.045, 0.45, 4.4, null]}, "fermi_level_above_the_conduction_band_bottom_eV": {"300 K": [-0.06, 0.01, 0.13, null], "600 K": [-0.18, -0.05, 0.11, null], "900 K": [-0.32, -0.13, 0.08, null]}, "conductivity_mass_in_electron_masses": {"300 K": [0.59, 0.59, 0.61, null], "600 K": [0.6, 0.61, 0.62, null], "900 K": [0.62, 0.62, 0.64, null]}, "seebeck_mass_in_electron_masses": {"300 K": [0.57, 0.58, 0.59, null], "600 K": [0.58, 0.58, 0.59, null], "900 K": [0.59, 0.59, 0.59, null]}, "highest_power_factor_over_relaxation_time_1e10_W_per_m_K2_s": {"300 K": 3.1, "600 K": 8.7, "900 K": 16}, "doping_at_that_power_factor_per_cm3": {"300 K": 4e+19, "600 K": 1e+20, "900 K": 2e+20}, "seebeck_coefficient_at_that_power_factor_microvolt_per_K": {"300 K": -130, "600 K": -136, "900 K": -137}, "gap_of_these_bands_eV": 7.27}, "ground_state": {"method": "r²SCAN", "program": "dft", "energy_above_hull_meV_per_atom": 5, "magnetic_order": "none"}, "notes_on_the_results": {"notes": ["The bands are r²SCAN's, corrected by a fit to HSE06's own levels at 39 k-points. Near the edges the fit misses a point that is left out of it by about 1 meV, on average.", "The bands have a gap of 7.27 eV, against a gap of 6.30 eV in r²SCAN with spin–orbit coupling.", "Within 0.3 eV of their bottom, the conduction bands have minima at Γ (one valley).", "A null Seebeck coefficient at one doping is where the Fermi level would lie over 0.5 eV beyond the gap, which wasn't calculated."]}, "run_times": {"this_property": ["r²SCAN+SOC single point with band energies, 2 runs (13 atoms, 4×4×4 k-mesh): 8 s (bands at 20 k-points) and 11 s (bands at 34 k-points) on 16 vCPUs (AMD EPYC).", "r²SCAN+SOC single point with band energies, 2 runs (13 atoms, 4×4×4 k-mesh): 8 s (bands at 2 k-points) and 13 s (bands at 8 k-points) on 4 vCPUs (AMD EPYC).", "Gaussian-process model of a hybrid's correction to the bands, 3 runs: 1 to 2 s each on 4 vCPUs (AMD EPYC), summing to 4 s.", "HSE06+SOC single point with band energies, 2 runs (13 atoms, 4×4×4 k-mesh, light settings): 71 s (bands at 12 k-points) and 74 s (bands at 19 k-points) on 16 vCPUs (AMD EPYC).", "BoltzTraP2, band interpolation and Boltzmann transport (13 atoms, 16 bands, 32 irreducible k-points): 8 s on 4 vCPUs (AMD EPYC).", "BoltzTraP2, band interpolation and search for valleys (13 atoms, 16 bands, 32 irreducible k-points): 3 s on 4 vCPUs (AMD EPYC).", "Together these used 46 vCPU-minutes."]}}